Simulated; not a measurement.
{"step": "CHOH* → COH* + H*", "face": "Ru(10-11)", "about": "Part of a network of reactions for the thermal atomic layer deposition of Ru on itself. The slab was cut from the crystal at rev-vdW-DF2's lattice (a = 2.711, c = 4.276 Å), and is 6.5 Å thick, with its lowest 50% of atoms held. In rev-vdW-DF2 its surface energy is 10% above that of the lowest face that was tried, (0001). In rev-vdW-DF2's tests of this slab with Cl, CO and an adatom, a finer k-mesh than the energies' moved an energy of adsorption by up to 0.02 eV (1.0%), a wider cell (where the site was the same) by 0.008 eV (0.4%), and more held layers by 0.09 eV (4.8%), where the percentages are of those energies' mean size.", "method": "Plane-wave PAW DFT in our DFT code. rev-vdW-DF2 made the structures and vibrations, from starts that learned potentials proposed, and r²SCAN+rVV10, optB88-vdW and RPBE are single points on those structures. optB88-vdW is close kin to rev-vdW-DF2, so their agreement shows little, and RPBE has no dispersion, so it binds large fragments too weakly. A star marks what is adsorbed. Each fragment is alone in its cell on a clean face, where a film that grows is crowded and rough. Energies are electronic, with no zero-point energy unless they say so. The slab is Ru56, with its lowest 28 atoms held, in a cell of 0.93 nm² by 22.5 Å, with a dipole correction. Its k-mesh is 2×2 shifted for structures and 3×3 for energies, which are extrapolated from a Gaussian smearing of 0.2 eV. Each energy had a search for lower electronic states. rev-vdW-DF2's also tested for a magnet, and the other methods have spin only where it found one. Wavenumbers are with the slab held still, so by the reduced mass the stretch of a bond to one of its atoms is too low, by up to about half where that atom is much the lighter. Reactants and products are each at their lowest found, and apart, from runs that aren't among those timed here. Atoms count as bonded within 1.22 times the sum of their covalent radii plus 0.1 Å, and hollows of different stacking aren't told apart.", "search": "The learned potential PET-MAD began 18 scans and 40 guesses with the bonds half made, and refined the lowest, which it also tried at 24 other places. Another learned potential climbed from 32 copies of the lowest tops. DFT tried 4 of the lowest paths, and a lower one may exist. Moves between sites and conformers are taken to be faster than the step. One calculator jumped between all these structures, which is the likely cause of any warning on its trajectory's energy.", "known_errors": ["Against 15 barriers of small molecules on Ru, Rh, Ir and NiAl, derived from measurements (three are those of functionals that match molecular beams, one of them RPBE), the mean absolute error was 0.41 eV (46% of the mean size) in rev-vdW-DF2, 0.50 (55%) in r²SCAN+rVV10, 0.35 (39%) in optB88-vdW and 0.16 (18%) in RPBE. On average rev-vdW-DF2 put the 7 from the gas 0.56 eV (77%) too low, the 5 splittings on the surface 0.29 eV (31%) too low and the 3 recombinations 0.28 eV (22%) too high. In rev-vdW-DF2, 29 differences between them of over 0.2 eV (0.87 on average) were 58% off, and 86% had the right sign. So rev-vdW-DF2 missed our pass mark (0.2 eV and 25%, with differences under 50% off and 85% right in sign). RPBE met it. Trends between faces are barely tested. No measured case had a halogen, a precursor or a large ligand, or was on Mo or a silicide.", "A random 162 steps were searched again on PET-MAD alone, about three times as hard and from another seed. In rev-vdW-DF2 its top was over 0.1 eV lower (about 14% of a typical barrier) in 24, and that much higher in 11. Only 10 of the lower ones were converged saddles that lead to the products, and those were at most 0.5 eV lower.", "As a test of the program alone, VASP made r²SCAN+rVV10 single points on the same structures for 1099 steps of smaller fragments without spin. Its barriers differed from our DFT code's by a mean 0.004 eV (0.6% of their mean size), and by at most 0.03."], "outcome": "The top is a saddle that was converged on DFT's forces, with a negative curvature along its mode. DFT relaxations from its two sides gave the structures before and after it. Those could stop at 0.05 eV/Å, so either may be a shelf and no true minimum.", "top_above_the_reactants_eV": {"rev-vdW-DF2": 0.06, "r²SCAN+rVV10": 0.05, "optB88-vdW": 0.13, "RPBE": -0.02, "range": "0.15 eV, of values near zero (0.08 eV without RPBE)"}, "reaction_energy_eV": {"rev-vdW-DF2": -1.1, "r²SCAN+rVV10": -1.19, "optB88-vdW": -0.98, "RPBE": -1.08, "range": "0.21 eV, 19% of their mean size (0.21 eV without RPBE)", "signs": "agree"}, "rates": {"about": "By transition-state theory, at kT/h over the highest in free energy of the top and the two sides, with no tunnelling, diffusion or count of equivalent paths. Where two fragments meet, a constant is per site, and is to be multiplied by both coverages. The adsorbate's atoms vibrate harmonically on a rigid slab, with imaginary modes and those under 50 cm⁻¹ raised to that, which understates the entropy of what is loosely bound.", "°C": [200, 300, 400], "forward": "In every method its free energy only falls, so it's at the theory's ceiling of kT/h, about 1e13 per s.", "backward": {"rev-vdW-DF2_zero_point_change_to_the_top_eV": 0.0, "rev-vdW-DF2_prefactor_over_the_top_at_300_°C_per_s": "6.8e+12", "log10_rate_constant_per_s": {"rev-vdW-DF2": [-0.6, 1.7, 3.3], "r²SCAN+rVV10": [-1.6, 0.9, 2.7], "optB88-vdW": [0.6, 2.7, 4.2], "RPBE": [-0.4, 1.9, 3.5], "range": [2.2, 1.8, 1.5], "range_without_RPBE": [2.2, 1.8, 1.5]}}}, "in_rev-vdW-DF2": {"apart": {"CHOH*": "C to 2 Ru; O to 1 Ru", "COH*": "C to 4 Ru", "H*": "H to 3 Ru"}, "along_the_path": {"before": {"eV_against_the_top_on_the_structures_mesh": -0.04, "parting_C1–H2_Å": 1.22, "bonded": "C to 3 Ru; H to 1 Ru"}, "top": {"eV_against_the_top_on_the_structures_mesh": 0.0, "parting_C1–H2_Å": 1.44, "bonded": "C to 3 Ru; H to 1 Ru"}, "after": {"eV_against_the_top_on_the_structures_mesh": -0.75, "parting_C1–H2_Å": 2.94, "bonded": "C to 3 Ru; H to 2 Ru"}}, "at_the_top": {"bonds_to_the_slab_Å": {"C1–Ru(s)": [2.06, 2.08, 2.08], "H2–Ru(s)": [1.68]}, "own_bonds_Å": {"C1–O3": 1.36, "O3–H4": 0.98}, "bader_charge_e": -0.35, "bader_charges_e": {"C1": 0.15, "H2": -0.03, "O3": -1.05, "H4": 0.57}, "work_function_eV": {"clean": 5.2, "with_it": 5.07}, "d_band_centre_of_the_bonded_atoms_when_clean_eV": -1.38, "largest_move_of_a_slab_atom_Å": 0.1, "wavenumbers_cm-1": "448i 127 221 252 293 363 455 608 1110 1209 1919 3554", "structure_Å": "C1 0.00 0.00 1.34; H2 0.53 1.28 1.71; O3 -0.28 -0.30 2.64; H4 -0.82 -1.11 2.65; Ru(s) -1.31 0.00 -0.25; Ru(s) 0.89 -1.38 0.07; Ru(s) 0.93 1.38 0.08"}}, "run_times": ["a search for a fragment's poses with the learned potential PET-MAD (60 atoms): 100 s on 16 vCPUs (Intel Xeon).", "a search for a step's saddles with the learned potential PET-MAD (60 atoms): 973 s on 16 vCPUs (AMD EPYC).", "rev-vdW-DF2 search for a saddle and its ends in our DFT code, with the learned potential PET-MAD choosing the steps, 2 runs (60 atoms): 240 to 472 s each on 16 vCPUs (AMD EPYC).", "rev-vdW-DF2 relaxation of a slab in our DFT code (56 atoms): 27 s on 16 vCPUs (AMD EPYC).", "rev-vdW-DF2 single point on a slab in our DFT code, with a search for lower electronic states, 3 runs (56 to 60 atoms): 19 to 587 s each on 16 vCPUs (AMD EPYC, Intel Xeon).", "r²SCAN+rVV10 single point on a slab in our DFT code, with a search for lower electronic states, 2 runs (56 to 60 atoms): 134 to 257 s each on 16 vCPUs (AMD EPYC, Intel Xeon).", "optB88-vdW single point on a slab in our DFT code, with a search for lower electronic states, 2 runs (56 to 60 atoms): 42 to 45 s each on 16 vCPUs (AMD EPYC).", "RPBE single point on a slab in our DFT code, with a search for lower electronic states, 2 runs (56 to 60 atoms): 27 to 65 s each on 16 vCPUs (AMD EPYC, Intel Xeon).", "searches for saddles and their ends with a learned potential, and not DFT (60 atoms): 30 s on one shared H100.", "rev-vdW-DF2 force constants of an adsorbate by finite differences in our DFT code (60 atoms): 240 s on 16 vCPUs (AMD EPYC)."]}